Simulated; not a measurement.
{"formula": "MgSiP2", "space_group": "I-42d", "property": "core-level binding energy in X-ray photoemission", "of": {"line": "Mg 2p3/2"}, "method": {"name": "HSE06 without the valence electrons' spin–orbit coupling, with a core electron taken out of one atom in a supercell of 64 atoms, and the valence electrons relaxed (ΔSCF)", "program": "dft", "known_error": "In our tests without moments, this calculation in HSE06 missed 25 measured lines of B to Ti by 0.45 eV on average, mostly on the low side."}, "notes": ["The hole leaves the supercell charged. The DFT code adds 0.24 eV for its periodic images, with the electrons' permittivity of 7.6 to 7.9 that it gives in r²SCAN.", "Counted from the valence band's top, an energy tells as much of that top as of the atom's charge, and a spectrum that is counted from the Fermi level would lie higher.", "The energies are the calculation's own, with no measured line to set their scale. In the supercell, the DFT code's search for a lower state of the electrons was off. Satellites, vibrations and surfaces are left out.", "The remaining notes are on the crystal's structure and ground state.", "The gap in r²SCAN is typically 20 to 30% too narrow, by our tests."], "values": {"binding_energy_from_the_valence_band_top_eV": 48.9, "counted_from": "the valence band's top"}, "structure": {"cell": {"a": 5.722, "c": 10.192}, "sites": [["Mg", "4a", 0, 0, 0], ["Si", "4b", 0, 0, 0.5], ["P", "8d", 0.2927, 0.25, 0.125]], "relaxed_in": "r²SCAN", "starting_structure": "a calculated one from the Open Quantum Materials Database"}, "ground_state": {"method": "r²SCAN", "program": "dft", "energy_above_hull_meV_per_atom": 0, "magnetic_order": "none"}, "notes_on_the_results": {"notes": ["The same calculation in plain r²SCAN gives 50.53 eV. Part of that difference is the core's own, and alike in all of the element's crystals."]}, "run_times": {"this_property": ["HSE06 single point (8 atoms, 72 k-points): 13 s on 16 vCPUs (AMD EPYC).", "r²SCAN DFPT permittivity and Born charges with their ground state (8 atoms, 5×5×5 k-mesh, 5×5×5 k-mesh for the density and further k-points of its own for the field's response): 12 s on 16 vCPUs (AMD EPYC).", "pydefect, image-charge correction: 3 s on 4 vCPUs (Intel Xeon).", "HSE06 ΔSCF core-level binding energy from a ground state and a spin-polarised core-hole run (64 atoms, 9 k-points): 17 min on 32 vCPUs (AMD EPYC).", "r²SCAN single point (8 atoms, 72 k-points): 4 s on 4 vCPUs (AMD EPYC).", "r²SCAN ΔSCF core-level binding energy from a ground state and a spin-polarised core-hole run (64 atoms, 9 k-points): 56 s on 16 vCPUs (AMD EPYC).", "Together these used 9.6 vCPU-hours."]}}